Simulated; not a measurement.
{"formula": "K3ErV2O8", "space_group": "P-3m1", "property": "electronic permittivity and Born charges", "method": {"name": "HSE06 perturbation theory, with the ions held, on the structure from r²SCAN", "program": "our DFT code", "known_error": "In our tests of HSE06 on 19 crystals without moments, the electronic permittivity was typically 2% from the measured one, and at worst 35% too low, but no tested crystal had 4f in the core."}, "notes": ["The indices and the reflectance, at normal incidence, hold well below the gap and above the vibrations, and the polarisability is by Clausius and Mossotti's relation.", "Tensors have x along a and y in the plane of a and b, and a Born tensor is that of the atom at its site's listed position, with a row for each direction of the field. An element's sites are numbered in the structure's order.", "The structure's stability wasn't tested in HSE06.", "The remaining notes are on the crystal's structure and ground state.", "Er is calculated as trivalent, with its 4f electrons held in the core, so their moment and levels are left out. Its PAW file is pslibrary's, regenerated with an added f projector that was set by agreement with VASP.", "The gap in r²SCAN is usually too narrow, but the 4f levels that are left out, above all Pr's and Tb's, can really lie inside a wide gap, and make the real one narrower still."], "structure": {"cell": {"a": 5.888, "c": 7.501}, "sites": [["K", "1a", 0, 0, 0], ["K", "2d", "1/3", "2/3", 0.3181], ["Er", "1b", 0, 0, 0.5], ["V", "2d", "1/3", "2/3", 0.759], ["O", "2d", "1/3", "2/3", 0.9782], ["O", "6i", 0.1743, 0.8257, 0.6769]], "relaxed_in": "r²SCAN", "starting_structure": "a calculated one from the Open Quantum Materials Database"}, "values": {"electronic_permittivity": 3.04, "refractive_index": 1.74, "principal_refractive_indices": [1.743, 1.744, 1.744], "birefringence": 0.0, "reflectance_below_the_gap": 0.073, "electronic_polarisability_Å3_per_formula_unit": 21.8, "electronic_permittivity_tensor": [[3.04, 0, 0], [0, 3.04, 0], [0, 0, 3.04]], "born_charges_e": [{"site": "K1", "mean": 1.24, "tensor": [[1.26, 0, 0], [0, 1.26, 0], [0, 0, 1.19]]}, {"site": "K2", "mean": 1.19, "tensor": [[1.13, 0, 0], [0, 1.13, 0], [0, 0, 1.33]]}, {"site": "Er", "mean": 4.87, "tensor": [[5.11, 0, 0], [0, 5.11, 0], [0, 0, 4.38]]}, {"site": "V", "mean": 3.72, "tensor": [[3.7, 0, 0], [0, 3.7, 0], [0, 0, 3.77]]}, {"site": "O1", "mean": -1.56, "tensor": [[-0.72, 0, 0], [0, -0.72, 0], [0, 0, -3.24]]}, {"site": "O2", "mean": -2.14, "tensor": [[-3.08, 1.13, -1.14], [1.13, -1.78, 0.66], [-0.97, 0.56, -1.55]]}]}, "ground_state": {"method": "r²SCAN", "program": "our DFT code", "energy_above_hull_meV_per_atom": 0, "magnetic_order_without_4f_moments": "none"}, "run_times": {"this_property": ["Our DFT code, HSE06 single point (14 atoms, 18 k-points): 26 s on 16 vCPUs (AMD EPYC).", "Our DFT code, HSE06 DFPT permittivity and Born charges with their ground state (14 atoms, 18 k-points): 2.3 min on 16 vCPUs (AMD EPYC).", "Together these used 43 vCPU-minutes."]}}